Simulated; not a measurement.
{"formula": "Sr2PdPt2", "space_group": "Immm", "property": "plasma frequency and Fermi velocity", "method": {"name": "r²SCAN", "program": "The DFT code and BoltzTraP2 26.3.1", "known_error": "In our tests on 28 metals, its plasma frequencies missed the measured ones by 13% in the median and were mostly too high, most of all in the magnets Fe and FeSn, at 1.7 and 2.6 times the measured."}, "notes": ["BoltzTraP2 interpolated the bands from 724 irreducible k-points. The sums over the Fermi surface are at 300 K, without spin–orbit coupling. The plasma frequency is Drude's, unscreened. All electrons are taken to have one mean free path λ, which isn't calculated. Correlations that make electrons heavier are left out."], "structure": {"cell": {"a": 4.636, "b": 5.494, "c": 9.086}, "sites": [["Sr", "4i", 0, 0, 0.3047], ["Pd", "2b", 0, 0.5, 0.5], ["Pt", "4g", 0, 0.2552, 0]], "relaxed_in": "r²SCAN", "starting_structure": "a calculated one from the Alexandria database"}, "values": {"plasma_frequency_eV": 3.15, "rms_fermi_velocity_1e5_m_per_s": 4.64, "resistivity_times_mean_free_path_1e-16_ohm_m2": 25.8, "lowest_plasma_frequency_eV": 2.45, "highest_plasma_frequency_eV": 3.59, "resistivity_times_mean_free_path_along_best_axis_1e-16_ohm_m2": 17.9, "resistivity_times_mean_free_path_along_worst_axis_1e-16_ohm_m2": 47.8}, "ground_state": {"method": "r²SCAN", "program": "dft", "energy_above_hull_meV_per_atom": 15, "magnetic_order": "none"}, "notes_on_the_results": {"notes": ["The plasma frequency is 3.59 eV along a, 3.29 along b and 2.45 along c, with a root mean square of 3.15. On their own k-mesh, these sums have 0.41 states per eV and atom at the Fermi level.", "The resistivity times λ is 17.9 × 10⁻¹⁶ Ω m² along a, 25.3 along b and 47.8 along c, with a harmonic mean of 25.8."]}, "run_times": {"this_property": ["r²SCAN single point with band energies, 4 runs (5 atoms, 432 k-points): from 15 s (bands at 110 k-points) to 26 s (bands at 320 k-points) on 4 vCPUs (AMD EPYC), summing to 90 s.", "r²SCAN single point with band energies (5 atoms, 432 k-points, bands at 724 k-points): 15 s on 16 vCPUs (AMD EPYC).", "BoltzTraP2, band interpolation and Boltzmann transport, 3 runs (5 atoms, 4 bands): from 6 s (110 irreducible k-points) to 7 s (724 irreducible k-points) on 4 vCPUs (AMD EPYC), summing to 19 s.", "Together these used 11 vCPU-minutes."]}}